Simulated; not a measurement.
{"formula": "BiF5", "space_group": "I4/m", "property": "spin–orbit splittings at the band edges", "method": {"name": "r²SCAN with spin–orbit coupling", "program": "dft", "known_error": "In our tests on 11 semiconductors with no atom heavier than tellurium, r²SCAN's split-off energies were typically 5% under the measured ones (in Carrier and Wei, arXiv:cond-mat/0403409), while its gaps are usually too narrow, and its spin splittings have had only one test against measurement (Sakano et al., arXiv:1205.3005)."}, "notes": ["The bands, and so the gap, were made self-consistent with spin–orbit coupling, with no atom moved.", "The crystal has an inversion, which with time reversal keeps every level twofold, so no band's spins are split.", "Coordinates of k are in the reciprocal axes of the conventional cell.", "The remaining notes are on the crystal's structure and ground state.", "The gap of a halide in r²SCAN+rVV10 is typically 25 to 35% too narrow, by our tests."], "caution": "The crystal's structure or ground state is in some doubt; see the notes after the results.", "values": {"r²SCAN_gap_without_the_coupling_eV": 2.75, "r²SCAN_gap_with_the_coupling_eV": 2.79, "valence_top_at": "near k = (0.39, 0.59, 0)", "conduction_bottom_at": "Γ", "valence_spin_splitting_meV": 0, "valence_spin_splitting_coefficient_α_eV_Å": 0, "conduction_spin_splitting_meV": 0, "conduction_spin_splitting_coefficient_α_eV_Å": 0}, "structure": {"cell": {"a": 6.29, "c": 4.26}, "sites": [["Bi", "2a", 0, 0, 0], ["F", "2b", 0, 0, 0.5], ["F", "8h", 0.1019, 0.2954, 0]], "relaxed_in": "r²SCAN+rVV10", "starting_structure": "a measured one from the Crystallography Open Database"}, "ground_state": {"method": "r²SCAN+rVV10", "program": "dft", "energy_above_hull_meV_per_atom": 0, "magnetic_order": "none"}, "notes_on_the_results": {"notes": ["Without the coupling, neither edge is a threefold level that lies clear of the other bands, so no split-off energy is given.", "The remaining notes are on the crystal's structure and ground state.", "Its volume ends 8% smaller than in the measured structure from which it began. The calculation leaves out thermal and zero-point expansion.", "Learned potentials relaxed some other structures of this formula and put them higher, and DFT didn't calculate them, so one may still be lower."]}, "run_times": {"this_property": ["r²SCAN single point, 2 runs (6 atoms): 3 s (108 k-points) and 3 s (500 k-points) on 4 vCPUs.", "r²SCAN single point with band energies, 2 runs (6 atoms, 108 k-points): 2 s (bands at 16 k-points) and 5 s (bands at 108 k-points) on 4 vCPUs (AMD EPYC).", "r²SCAN+SOC single point with band energies (6 atoms, 108 k-points, with a search for the band edges): 13 s on 16 vCPUs (AMD EPYC).", "Together these used 4.3 vCPU-minutes."]}}